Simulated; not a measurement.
{"formula": "Hg2MoO4", "space_group": "P2_1/c", "property": "band gap", "method": {"name": "HSE06, without phonons or spin–orbit coupling, but for the values that name the coupling", "program": "dft", "known_error": "In our tests on 25 oxides of early transition metals to which it gave 2 to 4 eV, HSE06 missed the measured gap, mostly an edge of absorption, by 0.4 eV on average, and was usually too wide."}, "notes": ["The change that spin–orbit coupling makes to the gap is from HSE06 made self-consistent with it.", "Coordinates of k are in the reciprocal axes of the conventional cell."], "structure": {"cell": {"a": 5.149, "b": 8.934, "c": 10.768, "beta": 101.25}, "sites": [["Hg", "4e", 0.0595, 0.2091, 0.4193], ["Hg", "4e", 0.157, 0.6201, 0.4404], ["Mo", "4e", 0.4712, 0.5472, 0.7825], ["O", "4e", 0.1971, 0.0804, 0.2753], ["O", "4e", 0.2841, 0.0105, 0.5848], ["O", "4e", 0.3547, 0.7299, 0.7938], ["O", "4e", 0.3963, 0.0435, 0.8597]], "relaxed_in": "r²SCAN+rVV10", "starting_structure": "a calculated one from the Materials Project"}, "values": {"band_gap_eV": 2.73, "gap_type": "direct", "valence_top_at": "zone-boundary point k = (0.5, 0, 0)", "conduction_bottom_at": "zone-boundary point k = (0.5, 0, 0)", "least_direct_gap_eV": 2.73, "band_gap_with_spin_orbit_eV": 2.72, "least_direct_gap_with_spin_orbit_eV": 2.72}, "ground_state": {"method": "r²SCAN+rVV10", "program": "dft", "energy_above_hull_meV_per_atom": 20, "band_gap_eV": 2.12, "band_gap_with_spin_orbit_eV": 2.11, "magnetic_order": "none"}, "notes_on_the_results": {"notes": ["The conduction bands are as low at a point near k = (0.08, 0.25, 0.33), to within 0.01 eV.", "The remaining notes are on the crystal's structure and ground state.", "The crystal lies 20 meV per atom above another structure of this formula, one from the Materials Project in space group C2/c."]}, "run_times": {"this_property": ["HSE06 single point with band energies, 2 runs (28 atoms, 24 k-points): 37 s (bands at 1 k-point) and 50 s (bands at 4 k-points) on 32 vCPUs.", "HSE06 single point with band energies (28 atoms, 8 k-points, bands at 1 k-point): 14 s on 16 vCPUs (AMD EPYC 9R45).", "HSE06+SOC single point with band energies (28 atoms, 8 k-points, bands at 1 k-point): 1.8 min on 32 vCPUs (AMD EPYC).", "Together these used 1.8 vCPU-hours."]}}